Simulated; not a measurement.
{"formula": "SiAs4Te7", "space_group": "P-3m1", "property": "electronic permittivity and Born charges", "method": {"name": "HSE06 perturbation theory, with the ions held, on the structure from r²SCAN+rVV10", "program": "dft", "known_error": "In our tests of HSE06 on 19 crystals without moments, the electronic permittivity was typically 2% from the measured one, and at worst 35% too low."}, "notes": ["The remaining notes are on the crystal's structure and ground state.", "With spin–orbit coupling a gap in r²SCAN+rVV10 is usually too narrow, so it needn't be nearer the real one than the gap without."], "caution": "Some of these results are doubtful; see the notes after them.", "values": {"electronic_permittivity": null, "refractive_index": null, "principal_refractive_indices": null, "birefringence": null, "reflectance_below_the_gap": null, "electronic_polarisability_Å3_per_formula_unit": null, "electronic_permittivity_tensor": null, "born_charges_e": null}, "structure": {"cell": {"a": 4.054, "c": 23.081}, "sites": [["Si", "1a", 0, 0, 0], ["As", "2d", "1/3", "2/3", 0.1527], ["As", "2d", "1/3", "2/3", 0.4203], ["Te", "1b", 0, 0, 0.5], ["Te", "2c", 0, 0, 0.2212], ["Te", "2d", "1/3", "2/3", 0.6486], ["Te", "2d", "1/3", "2/3", 0.9291]], "relaxed_in": "r²SCAN+rVV10", "starting_structure": "a calculated one from the Alexandria database"}, "ground_state": {"method": "r²SCAN+rVV10", "program": "dft", "energy_above_hull_meV_per_atom": 73, "magnetic_order": "none"}, "notes_on_the_results": {"notes": ["The numbers that follow are only as calculated, and are too unsure to count as results. The response to a field didn't converge with the k-points of our usual mesh, and no finer one was run.", "Electronic permittivity ε∞, with the ions held: 65.59 in the plane of a and b and 31.65 along c, with a mean of 54.28. Well below the gap and above the vibrations, the mean gives a refractive index of 7.367, and the birefringence is 2.472, with the lower index for a field along c.", "Born charges in e, as means over directions, with their range over an element's sites: Si +9.70, As +9.45 to +11.45, Te −9.73 to −5.01.", "Where the gap without exact exchange is narrow or closed, as it is here, HSE06's electronic permittivity can be far off.", "Spin–orbit coupling closes the gap in r²SCAN+rVV10, so these values, which leave it out, may be far off.", "The structure's stability wasn't tested in HSE06. In r²SCAN+rVV10 a vibration at Γ is imaginary, at 72i cm⁻¹.", "The remaining notes are on the crystal's structure and ground state.", "In r²SCAN+rVV10, a gap as narrow as this crystal's is often half the real one, or less."]}, "run_times": {"this_property": ["HSE06 single point (12 atoms, 27 k-points): 17 s on 16 vCPUs (AMD EPYC).", "HSE06 DFPT permittivity and Born charges with their ground state (12 atoms, 27 k-points): 11 min on 32 vCPUs (AMD EPYC).", "Together these used 6.0 vCPU-hours."]}}